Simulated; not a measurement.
{"step": "Ta(NH)Cl5* + H* → Ta(NH)Cl4* + HCl*", "face": "ε-TaN(10-11)", "about": "Part of a network of reactions for the thermal atomic layer deposition of TaN on itself. The slab was cut from the crystal at rev-vdW-DF2's lattice (a = 5.210, c = 2.913 Å), and is 9.2 Å thick, with its lowest 58% of atoms held and N outermost. In rev-vdW-DF2 it had the lowest surface energy of 12 endings with the film's own formula, of 4 low-index faces that aren't polar, each in its smallest cell. In rev-vdW-DF2's tests of this slab with Cl, CO and an adatom, a finer k-mesh than the energies' moved an energy of adsorption by up to 0.02 eV (0.7%), a wider cell (where the site was the same) by 0.006 eV (0.3%), and more held layers by 0.03 eV (1.1%), where the percentages are of those energies' mean size. Vibrations are taken on a rigid slab, so by the reduced mass the stretch of a bond to one of its N, other than H's, can be a quarter or more too low. The film is taken to be this form of the crystal, though it may grow in another, or be amorphous.", "method": "Plane-wave PAW DFT in our DFT code. rev-vdW-DF2 made the structures and vibrations, from starts that learned potentials proposed, and r²SCAN+rVV10, optB88-vdW and RPBE are single points on those structures. optB88-vdW is close kin to rev-vdW-DF2, so their agreement shows little, and RPBE has no dispersion, so it binds large fragments too weakly. A star marks what is adsorbed. Each fragment is alone in its cell on a clean face, where a film that grows is crowded and rough. Energies are electronic, with no zero-point energy unless they say so. The slab is Ta48N48, with its lowest 56 atoms held, in a cell of 1.12 nm² by 27.5 Å, with a dipole correction. Its k-mesh is 2×2 shifted for structures and 3×3 shifted for energies, which are extrapolated from a Gaussian smearing of 0.2 eV. Each energy had a search for lower electronic states. rev-vdW-DF2's also tested for a magnet, and the other methods have spin only where it found one. Reactants and products are each at their lowest found, and apart, from runs that aren't among those timed here.", "search": "The learned potential PET-MAD began 36 scans and 80 guesses with the bonds half made, and refined the lowest.", "known_errors": ["Against 9 binding energies of H, O and small molecules on Ru, Rh and Ir, derived from measurements, the mean absolute error was 0.33 eV (29% of the mean size) in rev-vdW-DF2, 0.49 (43%) in r²SCAN+rVV10, 0.33 (29%) in optB88-vdW and 0.29 (25%) in RPBE. In rev-vdW-DF2, all of them were too strong. RPBE's error is mostly that of NH₃ and two alkanes, which it binds too weakly or not at all. In rev-vdW-DF2, 7 differences between them of over 0.2 eV (0.61 on average) were 25% off, and 100% had the right sign. So rev-vdW-DF2 missed our pass mark (0.2 eV and 25%, with differences under 50% off and 85% right in sign). Trends between faces are barely tested. No measured case had a halogen, a precursor or a large ligand, or was on Mo or a compound.", "In all 26 whole reactions that were checked against tabulated enthalpies (of metal halides, carbonyls and RuO₄), all four methods put the way from the gaseous precursor to the film too far uphill, by a mean 1.6 to 1.9 eV a molecule (47% to 57% of the mean size). Their spread doesn't show this error, and how it's shared among the steps is unknown.", "A random 162 steps were searched again on PET-MAD alone, about three times as hard and from another seed. In rev-vdW-DF2 its top was over 0.1 eV lower (about 14% of a typical barrier) in 24, and that much higher in 11. Only 10 of the lower ones were converged saddles that lead to the products, and those were at most 0.5 eV lower.", "As a test of the program alone, VASP made r²SCAN+rVV10 single points on the same structures for 1099 steps of smaller fragments without spin. Its barriers differed from our DFT code's by a mean 0.004 eV (0.6% of their mean size), and by at most 0.03."], "outcome": "Its barrier is unknown, which doesn't show that the step is slow. The search with the potential found no path from these reactants to these products.", "notes": ["HCl* has no energy, as it relaxed to Cl* + H*."], "doubts": ["Some of these results are doubtful; see the notes after them."], "notes_on_the_results": {"doubts": ["Ta(NH)Cl4* is 0.61 eV higher in rev-vdW-DF2 in the lowest pose found with no bond past the usual limit."]}, "run_times": ["a search for a fragment's poses with the learned potential PET-MAD (104 atoms): 1,385 s on 16 vCPUs (Intel Xeon).", "a search for a step's saddles with the learned potential PET-MAD (105 atoms): 3,001 s on 16 vCPUs (AMD EPYC)."]}